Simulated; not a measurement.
{"formula": "Ac(NO3)(OH)2", "space_group": "P2_1", "property": "band gap under pressure", "method": {"name": "r²SCAN+rVV10, from cells of slightly less and more volume with the shape and atoms relaxed, at 0 K", "program": "dft", "known_error": "In our tests of r²SCAN on nine mostly stiff crystals without moments, the gap's dE/d ln V was on average 1.0 eV from the measured one and its dE/dP 7 meV per GPa, though a soft crystal's error per GPa can be many times that."}, "notes": ["Its molecules, chains or layers are only weakly bound to one another, so the modulus, and any slope per GPa, is rough.", "The slopes leave out spin–orbit coupling, which can change them.", "The remaining notes are on the crystal's structure and ground state.", "The gap in r²SCAN+rVV10 is typically 20 to 30% too narrow, by our tests."], "caution": "Some of these results are doubtful; see the notes after them.", "structure": {"cell": {"a": 6.366, "b": 4.165, "c": 7.88, "beta": 104.79}, "sites": [["Ac", "2a", 0.2094, 0, 0.3836], ["N", "2a", 0.2698, 0.411, 0.0426], ["H", "2a", 0.149, -0.002, 0.7658], ["H", "2a", 0.3488, 0.4828, 0.6819], ["O", "2a", 0.0493, 0.9997, 0.6502], ["O", "2a", 0.1586, 0.1585, 0.0304], ["O", "2a", 0.2936, 0.5502, 0.9109], ["O", "2a", 0.3562, 0.5186, 0.1947], ["O", "2a", 0.3803, 0.4956, 0.5683]], "relaxed_in": "r²SCAN+rVV10", "starting_structure": "a guess, made by putting other elements into another crystal's structure, and relaxing or resizing it with learned potentials"}, "values": {"gap_slope_with_pressure_meV_per_GPa": -121, "gap_slope_with_log_volume_eV": 4.21, "least_direct_gap_slope_with_log_volume_eV": 4.51, "hydrostatic_bulk_modulus_GPa": 34.9}, "ground_state": {"method": "r²SCAN+rVV10", "program": "dft", "energy_above_hull_meV_per_atom": 0, "band_gap_eV": 3.81, "band_gap_with_spin_orbit_eV": 3.72, "magnetic_order": "none"}, "notes_on_the_results": {"notes": ["With 2% less and more volume (steps of 0.02 in ln V), and the shape and atoms relaxed, the pressure changes by +0.71 and −0.69 GPa, which is a bulk modulus of 34.9 GPa. Each 1% of volume changes a by 0.81%, b by −0.06% and c by −0.05%, and the angles too.", "The r²SCAN+rVV10 gap changes by −86 meV when squeezed and by +83 meV when stretched, so dE/d ln V is 4.21 eV and dE/dP is −120.6 meV per GPa.", "The least direct gap changes by −92 meV when squeezed and by +89 meV when stretched, so its dE/d ln V is 4.51 eV and its dE/dP is −129.2 meV per GPa.", "Its elastic constants didn't settle whether the structure is mechanically stable, and these results are for it with its symmetry kept."]}, "run_times": {"this_property": ["r²SCAN+rVV10 relaxation in a fixed cell, 7 runs (18 atoms, 180 k-points): from 36 s (1 step) to 5.3 min (11 steps) on 16 vCPUs (Intel Xeon), summing to 18 min.", "r²SCAN+rVV10 single point with band energies, 3 runs (18 atoms, 50 k-points, bands at 58 k-points): 12 to 24 s each on 16 vCPUs, summing to 60 s.", "Together these used 5.0 vCPU-hours."]}}